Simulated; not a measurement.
{"formula": "Co3Al2Si", "space_group": "P4/mmm", "property": "optical response and colour of a metal", "method": {"name": "r²SCAN", "program": "dft", "known_error": "In our tests on 21 metals, its reflectance near 633 nm missed the measured one by 4 percentage points in the median, but by 19 to 28 in copper, TiN and AuAl₂, and in an earlier test by 38 in VN."}, "notes": ["The spectrum is that of independent particles, without local fields or spin–orbit coupling. The free electrons' damping isn't calculated, but taken as 0.1 eV. The transitions between bands are smeared by 0.1 eV, and their lifetimes, which would smooth peaks and dips, are left out.", "A reflectance is a flat surface's at normal incidence, and the colour is that of its mirror reflection in daylight. They and ε are means over polarisations. The film is free-standing and has that mean ε, and the sunlight is AM1.5G. The sphere is far smaller than the wavelength, and a value for a range is a mean over photon energy.", "These are the figures of the magnetic order that is given, and can change much with that order. The plasma energy and colour can be far off if the moments are false.", "The lowest plasmon is taken as the first energy at which ε₁ rises through zero with an ε₂ under 2, or under 5 if that zero is sharp. The strongest peak of energy loss can lie far higher. Over 8 eV ε₁ often grazes zero, so the plasmon can be many eV wide, and another zero could have counted. Its energy hasn't been tested against measurement.", "The remaining notes are on the crystal's structure and ground state.", "r²SCAN puts the magnetic metals Cr, Fe and Co too low in energy beside many of their compounds, so one that has been made can seem unstable, most of all where that element is among its competing phases.", "r²SCAN can give a metal moments that are too large, or that the real one lacks, and can choose the wrong order."], "values": {"unscreened_plasma_energy_of_free_electrons_eV": 4.93, "least_unscreened_plasma_energy_over_polarisations_eV": 4.6, "polarisation_of_plasmon_and_onset": "none, as they are those of the mean ε", "lowest_plasmon_eV": 21.43, "interband_onset_eV": null, "reflectance_percent": {"450 nm": 40, "550 nm": 41, "633 nm": 39, "650 nm": 39}, "permittivity_at_633_nm": {"ε1": 4.6, "ε2": 11}, "interband_ε2": {"0.5 eV": 33, "0.75 eV": 17, "1 eV": 9.9, "1.25 eV": 11, "1.5 eV": 11, "2 eV": 11, "3 eV": 12, "5 eV": 9.3}, "colour_CIELAB": {"L*": 70, "a*": -1, "b*": 0, "C*": 2}, "sunlight_absorbed_by_an_opaque_piece_percent": 49, "daylight_through_a_10_nm_film_percent": 35, "width_of_hyperbolic_range_eV": 0.0, "absorption_of_a_small_sphere_in_water_um2_per_um3": {"400 to 700 nm": 16, "700 to 1350 nm": 10}, "mean_interband_ε2_from_800_to_2500_nm": 14}, "structure": {"cell": {"a": 2.793, "c": 8.479}, "sites": [["Co", "1a", 0, 0, 0], ["Co", "2g", 0, 0, 0.3467], ["Al", "2h", 0.5, 0.5, 0.1679], ["Si", "1d", 0.5, 0.5, 0.5]], "relaxed_in": "r²SCAN", "starting_structure": "a calculated one from the Alexandria database"}, "ground_state": {"method": "r²SCAN", "program": "dft", "energy_above_hull_meV_per_atom": 10, "magnetic_order": "ferromagnetic"}, "notes_on_the_results": {"notes": ["The DFT code chose how many empty bands to sum for the spectrum, and its ε₁ includes the higher ones' part at each photon energy. The spectrum's run starts from the saved density of an earlier SCF, which was checked to have the ground state's energy and moments. That SCF may have taken several tries, with other starts or solvers. Those count in the run's time, but not in its input, iterations or warnings.", "The free electrons' plasma energy is 4.93 eV (5.1 across c and 4.6 along c). The mean ε₁ first rises through zero at 1.53 eV, but with an ε₂ of 12 that is too damped to count as a plasmon. The lowest zero that is sharp, or has little loss, is the plasmon at 21.43 eV.", "Up to 8 eV, the mean ε₂ of the transitions between bands has local peaks of 12 at 2.3 eV and 14 at 7.0 eV. It is already over 1 at 0.3 eV, the lowest energy that is looked at, so no onset is given. A clear window, in which it stays under 1 just above the plasmon, is looked for only where the plasmon lies under 5 eV.", "Between 0.5 and 5 eV, a small sphere of it in water absorbs with its most prominent peak at 3.52 eV, where its cross-section for each volume is 32 μm² per μm³ and ε is 1.6 + 7.9i for the polarisation that absorbs most. The sphere's plasmon needs ε₁ near −3.5 and a small ε₂.", "From 7.01 eV to 7.14 eV, ε₁ is negative for one polarisation and positive for another, and that is the widest of several such stretches. But to count as hyperbolic it has to be larger in size than ε₂ in both, and no such range is 0.05 eV wide. Within that stretch it comes nearest at 7.04 eV, where ε is 0.70 + 13i across c and −0.76 + 15i along c."]}, "run_times": {"this_property": ["r²SCAN single point with independent-particle optics (6 atoms, 1,568 k-points, k·p interpolation between the k-points, spin-polarised): 7.0 min on 16 vCPUs (Intel Xeon)."]}}